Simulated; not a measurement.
{"formula": "CoTeO3", "space_group": "Pnma", "property": "electric field gradients and quadrupole couplings", "method": {"name": "r²SCAN+U (U = 2.3 eV on Co)", "program": "dft", "known_error": "In our tests on 74 crystals, none a known magnet or with a U, 83 quadrupole couplings lay typically 10% from the measured ones, but small ones can be far off, and in four salts with nearly degenerate d orbitals Fe's Mössbauer splittings were mostly 1.6 to 3 times too large."}, "notes": ["The gradients are for atoms at rest. Vzz is the tensor's principal value of largest size. A coupling is the size of eQVzz/h, for the isotope's tabulated quadrupole moment Q (Stone, IAEA, INDC(NDS)-0833, 2021). A site's number counts its element's sites in the structure's order.", "Spin–orbit coupling is left out, which can move the gradients at and beside Te. In our tests it moved some heavy elements' by next to nothing, and Bi's in Bi₂Se₃ by over half.", "The gradients are those of the magnetic state, whose order, uneven filling of the orbitals or slight distortion can give a site a gradient or an asymmetry that the structure's symmetry forbids. Where it makes a site's atoms differ, the largest is given. An NQR line leaves out the hyperfine field of that order, which would split it.", "The remaining notes are on the crystal's structure and ground state.", "In our tests on oxides, the gap in r²SCAN with a U missed measured ones by 0.5 eV on average, and was about as often too wide as too narrow.", "r²SCAN+U can choose the wrong magnetic order, or give one to a crystal that really has none."], "caution": "Some of these results are doubtful; see the notes after them.", "values": {"sites": {"Co": {"Vzz_1e21_V_per_m2": -8.2, "asymmetry": 0.99, "isotope": "59Co", "quadrupole_coupling_size_MHz": 83.3, "highest_NQR_line_MHz": 16.0}, "Te": {"Vzz_1e21_V_per_m2": -44.1, "asymmetry": 0.21}, "O1": {"Vzz_1e21_V_per_m2": 9.76, "asymmetry": 0.69, "isotope": "17O", "quadrupole_coupling_size_MHz": 6.04, "highest_NQR_line_MHz": 1.68}, "O2": {"Vzz_1e21_V_per_m2": 8.47, "asymmetry": 0.69, "isotope": "17O", "quadrupole_coupling_size_MHz": 5.24, "highest_NQR_line_MHz": 1.46}}}, "structure": {"cell": {"a": 6.026, "b": 7.54, "c": 5.352}, "sites": [["Co", "4a", 0, 0, 0], ["Te", "4c", 0.0099, 0.25, 0.4867], ["O", "4c", 0.4488, 0.25, 0.6635], ["O", "8d", 0.1837, 0.565, 0.6331]], "relaxed_in": "r²SCAN+U (U = 2.3 eV on Co)", "starting_structure": "a calculated one from the Materials Project"}, "ground_state": {"method": "r²SCAN+U", "program": "dft", "energy_above_hull_meV_per_atom": 41, "magnetic_order": "antiferromagnetic"}, "notes_on_the_results": {"notes": ["By Löwdin's projections, Co's d orbitals hold 7.23 electrons, and dxy + dx²−y² − (dxz + dyz)/2 − dz² is −0.38, with z along the axis of Vzz. These counts move charge from anions to cations, so they compare only between sites with like neighbours, and to about 0.03 electron. A positive imbalance makes Vzz more positive, but uneven p orbitals, which aren't counted, often outweigh it.", "Where the asymmetry is near 1, Vzz's sign and axis say little.", "The remaining notes are on the crystal's structure and ground state.", "The electrons with a U may settle in several states, and this is the lowest that a search found in this cell."]}, "run_times": {"this_property": ["r²SCAN+U single point with electric field gradients (20 atoms, 160 k-points, spin-polarised): 40 s on 16 vCPUs (AMD EPYC).", "r²SCAN+U single point (20 atoms, 160 k-points, spin-polarised): 45 s on 16 vCPUs (AMD EPYC).", "Together these used 23 vCPU-minutes."]}}